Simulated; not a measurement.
{"formula": "Mg6Pd10Ag", "space_group": "P-31m", "property": "orbital make-up of the electronic states", "method": {"name": "r²SCAN, with Löwdin's projections of the states", "program": "our DFT code", "known_error": "In our tests on 61 crystals, our DFT code and VASP agreed within 0.05 eV on a centre and 1 point on a share nine times in ten, but another choice of orbitals often changes a share by 10 to 60% of itself, and typically moves a centre by 0.1 eV, or by 0.3 for an early metal's d and 0.7 for a metal's p."}, "notes": ["Our DFT code projects the states on free atoms' orbitals, made orthogonal by Löwdin's method, and our own script averages over energy, so counts and shares are approximate.", "A shell's centre is the mean energy of the middle 80% of its filled states, over all its element's atoms, and its marks are the means around their 10% and 90% points. Its count includes its share of the bonds, so a formally empty shell has one too.", "Energies are from the Fermi level, and states are counted down to −12 eV. A shell may have gaps between its marks, so its centre is a mean and needn't be a level. Weight in a distant band can pull a mark far out, and the centre too.", "Densities of states are of both spins, and are converged to about 5%, except beside narrow peaks and in dips. Those at the Fermi level are averaged over about 0.1 eV, so beside a steep edge they take in its tail."], "caution": "Some of these results are doubtful; see the notes after them.", "structure": {"cell": {"a": 7.583, "c": 5.415}, "sites": [["Mg", "6k", 0.3631, 0, 0.2029], ["Pd", "2c", "1/3", "2/3", 0], ["Pd", "2d", "1/3", "2/3", 0.5], ["Pd", "6k", 0.298, 0, 0.6848], ["Ag", "1a", 0, 0, 0]], "relaxed_in": "r²SCAN", "starting_structure": "a calculated one from the Alexandria database"}, "values": {"filled_shells": {"Pd 4d": {"electrons_per_atom": 9.6, "centre_eV": -2.78, "lower_mark_eV": -4.4, "upper_mark_eV": -1.3}, "Ag 4d": {"electrons_per_atom": 9.9, "centre_eV": -4.84, "lower_mark_eV": -5.4, "upper_mark_eV": -3.0}}, "states_at_the_fermi_level_per_eV_per_atom": 0.26, "mean_states_per_eV_per_atom_in_ranges_from_the_fermi_level": {"−1.5 to 0 eV": 0.7, "−0.3 to 0 eV": 0.26, "0 to 0.3 eV": 0.32, "0 to 1.5 eV": 0.3}, "shares_at_the_fermi_level_percent": {"Pd 4d": 36, "Ag 4d": 1, "the rest": 64}, "states_at_the_fermi_level_per_eV_per_atom_of_its_element": {"Pd 4d": 0.16, "Ag 4d": 0.027}}, "ground_state": {"method": "r²SCAN", "program": "our DFT code", "energy_above_hull_meV_per_atom": 81, "magnetic_order": "none"}, "notes_on_the_results": {"notes": ["Within 1.5 eV of the Fermi level the density of states, per eV and atom and averaged over about 0.1 eV, is highest (1.52) at −1.35 eV. Within 1.5 eV of the Fermi level it is lowest (0.24) at −0.45 eV.", "The rest of the states lies in shells that aren't named, such as most elements' outer s, or in no orbital, as between the atoms. At the Fermi level it is so large that the named shells are a poor description. Most metals' empty p shells aren't projected on, so their neighbours' counts and shares take in part of that weight."]}, "run_times": {"this_property": ["Our DFT code, r²SCAN single point with density of states (17 atoms, 252 k-points, 1,200-point k-mesh for the density of states): 47 s on 16 vCPUs (Intel Xeon)."]}}